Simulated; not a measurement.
{"formula": "Ti4In2BN", "space_group": "P-3m1", "property": "plasma frequency and Fermi velocity", "method": {"name": "r²SCAN", "program": "The DFT code and BoltzTraP2 26.3.1", "known_error": "In our tests on 28 metals, its plasma frequencies missed the measured ones by 13% in the median and were mostly too high, most of all in the magnets Fe and FeSn, at 1.7 and 2.6 times the measured."}, "notes": ["BoltzTraP2 interpolated the bands from 1286 irreducible k-points. The sums over the Fermi surface are at 300 K, without spin–orbit coupling. The plasma frequency is Drude's, unscreened. All electrons are taken to have one mean free path λ, which isn't calculated. Correlations that make electrons heavier are left out."], "structure": {"cell": {"a": 3.156, "c": 14.138}, "sites": [["Ti", "2d", "1/3", "2/3", 0.0838], ["Ti", "2d", "1/3", "2/3", 0.4248], ["In", "2d", "1/3", "2/3", 0.7445], ["B", "1a", 0, 0, 0], ["N", "1b", 0, 0, 0.5]], "relaxed_in": "r²SCAN", "starting_structure": "a calculated one from the Open Quantum Materials Database"}, "values": {"plasma_frequency_eV": 3.14, "rms_fermi_velocity_1e5_m_per_s": 3.32, "resistivity_times_mean_free_path_1e-16_ohm_m2": 18.2, "lowest_plasma_frequency_eV": 2.04, "highest_plasma_frequency_eV": 3.57, "resistivity_times_mean_free_path_along_best_axis_1e-16_ohm_m2": 14.0, "resistivity_times_mean_free_path_along_worst_axis_1e-16_ohm_m2": 45.7}, "ground_state": {"method": "r²SCAN", "program": "dft", "energy_above_hull_meV_per_atom": 67, "magnetic_order": "none"}, "notes_on_the_results": {"notes": ["The plasma frequency is 3.57 eV in the ab plane and 2.04 along c, with a root mean square of 3.14. On their own k-mesh, these sums have 0.52 states per eV and atom at the Fermi level.", "The resistivity times λ is 14.0 × 10⁻¹⁶ Ω m² in the ab plane and 45.7 along c, with a harmonic mean of 18.2."]}, "run_times": {"this_property": ["r²SCAN single point with band energies, 2 runs (8 atoms, 441 k-points): 17 s (bands at 100 k-points) and 22 s (bands at 181 k-points) on 4 vCPUs (AMD EPYC).", "r²SCAN single point with band energies, 5 runs (8 atoms, 441 k-points): from 9 s (bands at 320 k-points) to 19 s (bands at 1,286 k-points) on 16 vCPUs (AMD EPYC), summing to 61 s.", "BoltzTraP2, band interpolation and Boltzmann transport, 4 runs (8 atoms, 6 bands): from 4 s (100 irreducible k-points) to 14 s (1,286 irreducible k-points) on 4 vCPUs (AMD EPYC), summing to 27 s.", "Together these used 21 vCPU-minutes."]}}